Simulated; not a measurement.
{"formula": "Ca3Ti2O7", "space_group": "I4/mmm", "property": "Bader charges", "method": {"name": "r²SCAN, with Bader's analysis of the density", "program": "our DFT code", "known_error": "In our tests on over 100 crystals, our DFT code's and VASP's mean charges of an element differed by 0.01 e in the median, and by about 0.3 e at most, in perchlorates, where our DFT code's match a calculation with all the electrons."}, "notes": ["Sites are numbered by element in the order of the structure's list, and are given only where an element's atoms differ by 0.05 e or more.", "A Bader charge is not an oxidation state: in a salt it's usually smaller, and in an alloy it also counts how the atoms share the space.", "Our own script averages the atoms' charges, and gives any maximum of the density on a bond between two like atoms of a non-metal or metalloid to those atoms.", "The remaining notes are on the crystal's structure and ground state.", "The gap in r²SCAN is typically 20 to 30% too narrow, by our tests."], "structure": {"cell": {"a": 3.842, "c": 19.48}, "sites": [["Ca", "2a", 0, 0, 0], ["Ca", "4e", 0, 0, 0.1851], ["Ti", "4e", 0, 0, 0.3993], ["O", "2b", 0, 0, 0.5], ["O", "4e", 0, 0, 0.3003], ["O", "8g", 0, 0.5, 0.0987]], "relaxed_in": "r²SCAN", "starting_structure": "a guess, made by putting other elements into another crystal's structure, and relaxing or resizing it with learned potentials"}, "values": {"mean_charges_e": {"Ca": 1.61, "Ti": 2.34, "O": -1.36}, "charges_of_unlike_sites_e": {"Ca1": 1.65, "Ca2": 1.6, "O1": -1.35, "O2": -1.4, "O3": -1.34}, "mean_basin_volumes_Å3": {"Ca": 12.1, "Ti": 6.4, "O": 13.5}}, "ground_state": {"method": "r²SCAN", "program": "our DFT code", "energy_above_hull_meV_per_atom": 47, "magnetic_order": "none"}, "notes_on_the_results": {"notes": ["The remaining notes are on the crystal's structure and ground state.", "Another structure of this formula, one from the Materials Project in space group Cmc2_1, lies 36 meV per atom below the crystal."]}, "run_times": {"this_property": ["Our DFT code, r²SCAN single point with Bader charges (12 atoms, 256 k-points): 14 s on 4 vCPUs (AMD EPYC)."]}}